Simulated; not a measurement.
{"title": "HF splitting its H–F bond, from starts over Mo and O, on Mo(110), with half a layer of O in threefold hollows (2×1)", "sort": "an etchant's dissociation", "process": "chemical etching, by neutral molecules or atoms in a vacuum, with no ions, light or solvent", "equation": "the surface + HF(g) → F (on 2 Mo) + H (on 1 O)", "notation": "A star marks an atom that is bound to the rest of the solid, a dot a dangling bond, and (g) one molecule or atom in the gas.", "surface": "Mo(110), with half a layer of O in threefold hollows (2×1).", "molecules": ["HF, hydrogen fluoride"], "series": [{"series": "A molecule parts over two of the surface's atoms (the proton's relay: none; the surface: Mo(110), with half a layer of O in threefold hollows (2×1); the atoms to which its halves are drawn: Mo and O)", "what_changes": "the etchant", "here": "HF"}, {"series": "A molecule parts over two of the surface's atoms (the etchant: HF; the proton's relay: none; the atoms to which its halves are drawn: a cation and O)", "what_changes": "the surface and its site", "here": "Mo(110), with half a layer of O in threefold hollows (2×1); Mo and O"}], "method": {"slab": "The slab was cut from the bulk crystal, with 4 atomic layers. The lowest 2 are held at the bulk's places. For this record DFT relaxed all but the 32 held atoms of the slab's 72 (Mo₆₄O₈), in a periodic cell of 10.89 by 10.89 Å at 109° (1.12 nm²) that is 22.5 Å high.", "dft": "Plane-wave PAW DFT, with a cutoff of 570 eV (around which the plane waves fade out), a 3×3 mesh of k-points centred on Γ, Gaussian smearing of 0.2 eV and a dipole correction. Each gas is one molecule in a box, at the same cutoff. Structures were converged on r²SCAN+rVV10's own forces, to 0.03 eV/Å unless a doubt says otherwise, by our optimiser, in which a learned potential only chooses the next point. Each energy is then a single point with a search for lower electronic states, magnetic ones included. The values in rev-vdW-DF2 and RPBE are such single points on r²SCAN+rVV10's structures, and not those methods' own minima or saddles. RPBE has no dispersion term, so can put a state that dispersion binds, as it does a large adsorbed molecule, far too high.", "search": "Paths were searched with the potential PET-MAD (PET-MAD-S 1.6, learned from r²SCAN without spin), with D3(BJ) added. From 6 choices of reacting atoms it relaxed 108 poses with the bonds half made, tried to climb from 14 of them to saddles, and drove the bonds from 10 other starts, and found 23 paths, repeats included. The choices were of these sorts: over two bonded atoms; over two atoms that aren't bonded. 7 of the lowest paths were then tried in DFT. The record gives one that runs downhill from the gas if there is one, and otherwise the lowest, preferring those without side reactions. Each saddle has a negative curvature in DFT, and was followed down on both sides. A lower path, or another reaction altogether, may exist. Any barrier between the gas and the path's start wasn't searched for in DFT. Beside those counts, a second search from 28 new starts, with another learned potential, offered DFT two further paths.", "zero_point_terms": "They are harmonic, from the vibrations of 6 atoms at and around the reacting bonds, with all the others held.", "warnings": "The optimiser's points go through the program's interface for dynamics, which can warn of a trajectory's energy whenever the search jumps to an unrelated structure. A real change of electronic state at a given structure shows against its single point, and is then listed as a doubt."}, "known_errors": ["This sort of step hasn't been checked against measurements. Where 17 saddles from the same search were set against experiments, mostly for small molecules on silicon and metals, r²SCAN+rVV10's energy from the gas was off by 0.38 eV on average (70% of their mean size), and too low in 16. In a related check of 14 measured bonds of H, O, Cl and I atoms to metals, r²SCAN+rVV10 overbound by a mean 12% (28% in the four with a halogen), where RPBE erred by 5%.", "In a random 44 steps with a whole barrier, a harder search from another seed moved that by a mean 0.04 eV (3%), and lowered no highest saddle by over 0.05 eV, but in two it found only a barrier 0.3 or 0.5 eV (5 or 48%) higher. Of eight with a partial or stray path, it lowered one by 1.05 eV (75% of those barriers' mean). Of 11 with no barrier, it gave a saddle in one. ", "Energies are electronic ones, extrapolated to no smearing, with no zero-point, thermal or entropy terms and no spin–orbit coupling. They hold for this slab and coverage, and the slab's size wasn't varied for this case."], "doubts": ["The pattern of O is borrowed from W(110)."], "reacting_bonds": {"mechanism_searched": "The molecule's F is drawn towards Mo, but may end elsewhere. Its H is drawn towards O, but may end elsewhere.", "site_and_mechanism": "over two bonded atoms", "bonds_to_break": ["F73–H74"], "pairs_that_the_search_drew_together": ["Mo49–F73", "O65–H74"]}, "outcome": "One saddle was found on the path.", "values": [{"quantity": "barrier", "definition": "The energy of the saddle less that of the path's start.", "eV": {"r²SCAN+rVV10": 0.02, "rev-vdW-DF2": 0.03, "RPBE": 0.07}, "agreement": "The slab's 2 methods with dispersion span 0.01 eV.", "zero_point_term_to_add_eV": {"r²SCAN+rVV10": -0.07}}, {"quantity": "saddle's energy from the gas", "definition": "The energy of the saddle less that of the reactants apart. It's negative where the saddle lies below the gas's level.", "eV": {"r²SCAN+rVV10": -0.49, "rev-vdW-DF2": -0.36, "RPBE": 0.06}, "agreement": "The slab's 2 methods with dispersion agree on the sign, and span 0.13 eV, or 27% of r²SCAN+rVV10's value. RPBE, without dispersion, has the opposite sign to r²SCAN+rVV10.", "zero_point_term_to_add_eV": {"r²SCAN+rVV10": -0.02}}, {"quantity": "reverse barrier", "definition": "The energy of the saddle less that of the path's end.", "eV": {"r²SCAN+rVV10": 0.59, "rev-vdW-DF2": 0.47, "RPBE": 0.38}, "agreement": "The slab's 2 methods with dispersion span 0.12 eV, or 20% of r²SCAN+rVV10's value.", "zero_point_term_to_add_eV": {"r²SCAN+rVV10": -0.11}}, {"quantity": "adsorption energy", "definition": "The energy of the path's start less that of the reactants apart. It's negative where the gas binds, before it reacts. Only places near the reacting sites were searched.", "eV": {"r²SCAN+rVV10": -0.51, "rev-vdW-DF2": -0.39, "RPBE": -0.02}, "agreement": "The slab's 2 methods with dispersion agree on the sign, and span 0.12 eV, or 24% of r²SCAN+rVV10's value.", "zero_point_term_to_add_eV": {"r²SCAN+rVV10": 0.06}}, {"quantity": "reaction energy", "definition": "The energy of the path's end less that of the reactants apart. It's negative where the step releases energy. The product is the minimum in which this path ends, and may not be the lowest.", "eV": {"r²SCAN+rVV10": -1.07, "rev-vdW-DF2": -0.83, "RPBE": -0.33}, "agreement": "The slab's 2 methods with dispersion agree on the sign, and span 0.24 eV, or 22% of r²SCAN+rVV10's value. RPBE, without dispersion, has the same sign as r²SCAN+rVV10.", "zero_point_term_to_add_eV": {"r²SCAN+rVV10": 0.09}}], "rate_constants": {"about": "log₁₀ of rates in s⁻¹ over one saddle at one site, by harmonic transition-state theory. Each takes its method's energies, and r²SCAN+rVV10's quantum vibrations of the atoms that the zero-point terms cover, with those under 50 cm⁻¹ raised to that. The spread is that of the methods with dispersion. It isn't the whole error, since tunnelling, other paths, anharmonic motion and the other atoms' entropy are left out. None is given where a barrier is too low for the theory, or from a molecule that the method binds by under 3kT. They haven't been checked against measurements, and aren't rates of growth or etching.", "tables": [{"of": "Backwards from the path's end over the saddle.", "rates": [{"celsius": 25, "log10_per_second": {"r²SCAN+rVV10": 4.7, "rev-vdW-DF2": 6.6, "RPBE": 8.1}, "spread_in_decades": 1.9}, {"celsius": 250, "log10_per_second": {"r²SCAN+rVV10": 8.2, "rev-vdW-DF2": 9.3, "RPBE": 10.2}, "spread_in_decades": 1.1}, {"celsius": 600, "log10_per_second": {"r²SCAN+rVV10": 10.1, "rev-vdW-DF2": 10.7, "RPBE": 11.2}, "spread_in_decades": 0.6}]}]}, "notes": ["In the potential, 4 of the 23 paths that were found reached the product with no saddle."], "states": {"about": "All of these are r²SCAN+rVV10's, unless a key names another method. An atom's number is its place in the cell, and a bonded neighbour is any atom within about 1.3 times the sum of the covalent radii, which at a saddle can be a mere contact. Energies count from the surface before the step, with any arriving gas far away. An imaginary wavenumber is from DFT's curvature along a direction that the optimiser's model gave, so its size is a lower limit. Stiff vibrations are the harmonic ones above 1300 cm⁻¹, of the atoms around the reacting bonds alone. Where a molecule has no bound empty level, its LUMO is a state of its box. A d band's centre is taken from 10 eV below the Fermi level to 5 eV above. The dipole is the whole cell's, and is positive where its positive end is on top.", "in_order": [{"state": "the surface before the step", "is": "a minimum", "bonded_neighbours_Å": {"Mo49": "O65 2.02, 10 Mo at 2.60 to 3.18", "O65": "Mo49 2.02, Mo54 2.04, Mo53 2.05"}, "bader_charges_e": {"Mo49": 0.37, "O65": -1.09}, "work_function_eV": 5.17, "d_band_centres_from_the_fermi_level_eV": {"Mo49": -0.53}, "dipole_e_Å": -0.25}, {"state": "the arriving gas", "is": "a molecule of HF", "lengths_Å": {"F73–H74": 0.92}, "stiff_vibrations_per_cm": [4095], "bonded_neighbours_Å": {"F73": "H74 0.92", "H74": "F73 0.92"}, "bader_charges_e": {"F73": -0.72, "H74": 0.72}, "homo_lumo_gap_eV": {"r²SCAN+rVV10": 9.73}}, {"state": "the path's start", "is": "a minimum", "energy_eV": -0.51, "lengths_Å": {"F73–H74": 0.98, "Mo49–F73": 2.38, "O65–H74": 1.53}, "stiff_vibrations_per_cm": [2855], "bonded_neighbours_Å": {"Mo49": "O65 2.15, F73 2.38, 10 Mo at 2.58 to 3.21", "O65": "Mo54 2.03, Mo53 2.04, Mo49 2.15", "F73": "H74 0.98, Mo49 2.38", "H74": "F73 0.98"}, "bader_charges_e": {"Mo49": 0.42, "O65": -1.16, "F73": -0.76, "H74": 0.73, "sum over the atoms from the gas": -0.03}, "work_function_eV": 5.13, "dipole_e_Å": -0.22}, {"state": "the saddle", "is": "a saddle", "energy_eV": -0.49, "lengths_Å": {"F73–H74": 1.11, "Mo49–F73": 2.21, "O65–H74": 1.25}, "imaginary_wavenumber_per_cm": 432, "stiff_vibrations_per_cm": [1620], "bonded_neighbours_Å": {"Mo49": "F73 2.21, O65 2.24, 10 Mo at 2.57 to 3.23", "O65": "H74 1.25, Mo54 2.04, Mo53 2.04, Mo49 2.24", "F73": "H74 1.11, Mo49 2.21", "H74": "F73 1.11, O65 1.25"}, "bader_charges_e": {"Mo49": 0.43, "O65": -1.18, "F73": -0.73, "H74": 0.69, "sum over the atoms from the gas": -0.04}, "work_function_eV": 5.22, "dipole_e_Å": -0.28}, {"state": "the path's end", "is": "a minimum", "energy_eV": -1.07, "lengths_Å": {"F73–H74": 2.67, "Mo49–F73": 2.07, "O65–H74": 0.97}, "stiff_vibrations_per_cm": [3749], "bonded_neighbours_Å": {"Mo49": "F73 2.07, O65 2.19, 10 Mo at 2.59 to 3.25", "O65": "H74 0.97, Mo53 2.12, Mo54 2.17, Mo49 2.19", "F73": "Mo49 2.07, Mo61 2.21", "H74": "O65 0.97"}, "bader_charges_e": {"Mo49": 0.53, "O65": -1.23, "F73": -0.71, "H74": 0.63, "sum over the atoms from the gas": -0.08}, "work_function_eV": 4.86, "dipole_e_Å": -0.06, "other_bonds_since_the_reactants": "Mo61–F73 formed"}]}, "structures": {"about": "Positions in Å of the reacting groups and the atoms that hold them, with the vacuum along +z. The minima and saddles are r²SCAN+rVV10's. The slab is periodic in its plane, so two bonded atoms may be printed a cell apart.", "the path's start": "Mo49 3.49 5.18 12.68; Mo53 6.38 5.10 12.69; Mo54 5.47 7.68 12.69; Mo61 0.91 5.10 12.68; O65 5.03 6.09 13.87; F73 3.27 5.05 15.05; H74 4.11 5.55 14.96", "the saddle": "Mo49 3.47 5.16 12.69; Mo53 6.38 5.10 12.70; Mo54 5.47 7.69 12.69; Mo61 0.91 5.09 12.68; O65 5.09 6.11 13.92; F73 3.32 5.11 14.90; H74 4.27 5.67 14.74", "the path's end": "Mo49 3.50 5.12 12.70; Mo53 6.39 5.11 12.70; Mo54 5.47 7.69 12.68; Mo61 0.91 5.12 12.71; O65 5.00 6.04 14.00; F73 2.33 5.58 14.34; H74 4.88 6.09 14.96"}, "run_times": ["search for the step's paths with the learned potential PET-MAD and D3(BJ) (74 atoms): 511 s on 16 vCPUs (AMD EPYC).", "starts for a second search with the learned potential PET-MAD and D3(BJ) (74 atoms): 244 s on 8 vCPUs (AMD EPYC).", "searches for saddles and their ends with a learned potential, and not DFT (74 atoms): 18 s on one shared H100.", "single points on a second search's paths with the learned potential PET-MAD and D3(BJ) (74 atoms): 38 s on 4 vCPUs (AMD EPYC).", "r²SCAN+rVV10 relaxation, with the learned potential PET-MAD choosing the steps, 4 runs (72 to 74 atoms): 154 to 235 s each on 16 vCPUs (AMD EPYC).", "r²SCAN+rVV10 single point, with a search for lower electronic states, 7 runs (72 to 74 atoms): 502 to 573 s each on 16 vCPUs (AMD EPYC).", "r²SCAN+rVV10 relaxation of a molecule in the DFT code, with the learned potential PET-MAD choosing the steps (2 atoms): 11 s on 8 vCPUs (AMD EPYC).", "r²SCAN+rVV10 single point of a molecule in the DFT code, with a search for lower electronic states (2 atoms): 17 s on 8 vCPUs (AMD EPYC).", "r²SCAN+rVV10 search for saddles and their ends in the DFT code, with the learned potential PET-MAD choosing the steps (74 atoms): 3,157 s on 16 vCPUs (AMD EPYC).", "rev-vdW-DF2 single point of a molecule in the DFT code, with a search for lower electronic states (2 atoms): 9 s on 8 vCPUs (AMD EPYC).", "RPBE single point of a molecule in the DFT code, with a search for lower electronic states (2 atoms): 6 s on 8 vCPUs (AMD EPYC).", "rev-vdW-DF2 single point, with a search for lower electronic states (72 atoms): 266 s on 16 vCPUs (AMD EPYC).", "RPBE single point, with a search for lower electronic states (72 atoms): 255 s on 16 vCPUs (AMD EPYC).", "rev-vdW-DF2 single points on 3 structures in the DFT code, with a search for lower electronic states (74 atoms): 1,740 s on 16 vCPUs (Intel Xeon).", "RPBE single points on 3 structures in the DFT code, with a search for lower electronic states (74 atoms): 1,244 s on 16 vCPUs (Intel Xeon).", "r²SCAN+rVV10 force constants by finite differences in the DFT code, 4 runs (72 to 74 atoms): 604 to 1,522 s each on 16 vCPUs (AMD EPYC, Intel Xeon).", "r²SCAN+rVV10 force constants by finite differences in the DFT code (2 atoms): 25 s on 8 vCPUs (AMD EPYC)."]}